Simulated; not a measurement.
{"formula": "NiAl", "space_group": "R-3", "property": "electric field gradients and quadrupole couplings", "method": {"name": "r²SCAN", "program": "our DFT code", "known_error": "In our tests on 74 crystals, 83 quadrupole couplings of various elements lay typically 10% from the measured ones, and within 25% four times in five, though small ones can be far off."}, "notes": ["The gradients are for atoms at rest. Vzz is the tensor's principal value of largest size. A coupling is the size of eQVzz/h, for the isotope's tabulated quadrupole moment Q (Stone, IAEA, INDC(NDS)-0833, 2021). A site's number counts its element's sites in the structure's order."], "caution": "Some of these results are doubtful; see the notes after them.", "values": {"sites": {"Ni1": {"Vzz_1e21_V_per_m2": -0.77, "asymmetry": 0.0, "isotope": "61Ni", "quadrupole_coupling_size_MHz": 3.02, "highest_NQR_line_MHz": 1.51}, "Ni2": {"Vzz_1e21_V_per_m2": -1.21, "asymmetry": 0.54, "isotope": "61Ni", "quadrupole_coupling_size_MHz": 4.74, "highest_NQR_line_MHz": 2.48}, "Ni3": {"Vzz_1e21_V_per_m2": 1.23, "asymmetry": 0.8, "isotope": "61Ni", "quadrupole_coupling_size_MHz": 4.82, "highest_NQR_line_MHz": 2.65}, "Al1": {"Vzz_1e21_V_per_m2": 0.21, "asymmetry": 0.0, "Vzz_axis": "along c (towards a neighbouring Ni)", "isotope": "27Al", "quadrupole_coupling_size_MHz": 0.75, "highest_NQR_line_MHz": 0.225}, "Al2": {"Vzz_1e21_V_per_m2": 1.37, "asymmetry": 0.4, "Vzz_axis": "at 70° to its shortest bond (to Ni)", "isotope": "27Al", "quadrupole_coupling_size_MHz": 4.87, "highest_NQR_line_MHz": 1.42}, "Al3": {"Vzz_1e21_V_per_m2": 1.59, "asymmetry": 0.15, "Vzz_axis": "at 48° to its shortest bond (to Ni)", "isotope": "27Al", "quadrupole_coupling_size_MHz": 5.65, "highest_NQR_line_MHz": 1.69}}}, "structure": {"cell": {"a": 14.711, "c": 4.961}, "sites": [["Ni", "3a", 0, 0, 0], ["Ni", "18f", 0.0152, 0.4305, 0.3256], ["Ni", "18f", 0.0663, 0.8871, 0.3389], ["Al", "3b", 0, 0, 0.5], ["Al", "18f", 0.0141, 0.43, 0.8284], ["Al", "18f", 0.0686, 0.8893, 0.8346]], "relaxed_in": "r²SCAN", "starting_structure": "a guess, made by putting other elements into another crystal's structure, and relaxing or resizing it with learned potentials"}, "ground_state": {"method": "r²SCAN", "program": "our DFT code", "energy_above_hull_meV_per_atom": 42, "magnetic_order": "none"}, "notes_on_the_results": {"notes": ["At Al1, a coarser mesh of k-points changes the gradient by 8%.", "By Löwdin's projections, Al1's p orbital along the axis of Vzz holds 0.81 electrons, and the two across it 0.80 each on average; Al2's p orbital along the axis of Vzz holds 0.74 electrons, and the two across it 0.84 each on average; Al3's p orbital along the axis of Vzz holds 0.75 electrons, and the two across it 0.86 each on average. These counts move charge from anions to cations, so they compare only between sites with like neighbours, and to about 0.03 electron. In our tests an imbalance of under 0.2 electron followed the gradient poorly.", "The gradient at Ni1, Ni2 and Ni3 is less sure than the known error says. In our repeats of gradients over 0.3 × 10²¹ V/m² that passed our other checks, our DFT code's and VASP's sizes differed by over a quarter at 17 of 48 sites of Ni and 12 of 44 of Ir, against 4% of all others.", "At Ni1, Ni2 and Ni3, a coarser mesh of k-points may change the gradient by up to a quarter, or by 0.04 × 10²¹ V/m² where it is small.", "Where the asymmetry is near 1, Vzz's sign and axis say little.", "The remaining notes are on the crystal's structure and ground state.", "The crystal lies 42 meV per atom above another structure of this formula, a measured one (COD 9008802) in space group Pm-3m."]}, "run_times": {"this_property": ["Our DFT code, r²SCAN single point with electric field gradients, 2 runs (26 atoms): 9 s (189 k-points) and 60 s (432 k-points) on 16 vCPUs.", "Our DFT code, r²SCAN single point (26 atoms, 350 k-points): 19 s on 16 vCPUs (AMD EPYC).", "Together these used 23 vCPU-minutes."]}}